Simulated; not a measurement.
{"formula": "SrTa2V2O11", "space_group": "Cm", "property": "elastic stiffness", "method": {"name": "r²SCAN, from the stresses under small strains with the atoms relaxed, at 0 K", "program": "dft", "known_error": "In our tests of r²SCAN on semiconductors and insulators without moments, the bulk modulus was typically 6% from the measured one (167 crystals), and the shear modulus 4%, mostly too high (57)."}, "notes": ["The values leave out spin–orbit coupling.", "The remaining notes are on the crystal's structure and ground state.", "In our tests on thirteen oxides of pentavalent V, the gap in r²SCAN was from 13% narrower than the measured one to 30% wider, and more often wider."], "caution": "Some of these results are doubtful; see the notes after them.", "values": {"bulk_modulus_GPa": null, "shear_modulus_GPa": null, "young_modulus_GPa": null, "poisson_ratio": null, "elastically_stable": null, "elastic_constants_GPa": null, "density_g_per_cm3": 5.09}, "structure": {"cell": {"a": 9.527, "b": 5.549, "c": 9.515, "beta": 109.22}, "sites": [["Sr", "2a", 0, 0, 0], ["Ta", "2a", 0.0858, 0, 0.3892], ["Ta", "2a", 0.8266, 0, 0.6119], ["V", "2a", 0.3655, 0, 0.1852], ["V", "2a", 0.5732, 0, 0.8155], ["O", "2a", 0.2313, 0, 0.2701], ["O", "2a", 0.2725, 0, 1.0066], ["O", "2a", 0.5996, 0, -0.0059], ["O", "2a", 0.746, 0, 0.7882], ["O", "2a", 0.9288, 0, 0.4705], ["O", "4b", 0.1932, 0.2504, 0.5154], ["O", "4b", 0.4742, 0.2597, 0.2267], ["O", "4b", 0.4739, 0.2594, 0.7453]], "relaxed_in": "r²SCAN", "starting_structure": "a calculated one from the Open Quantum Materials Database"}, "ground_state": {"method": "r²SCAN", "program": "dft", "energy_above_hull_meV_per_atom": 0, "magnetic_order": "none"}, "notes_on_the_results": {"notes": ["A strain of about 1% moves atoms by up to 0.23 Å, too far for the stresses to be taken as linear in it, so there are no reliable elastic constants. The crystal is very soft along that motion, or unstable. Atoms of the site O6, counting that element's sites in the structure's order, move furthest, one of them roughly along [02−1], under the strain ε₅ = −1.5%, ε₆ = +1.5% (x along a and y in the plane of a and b).", "A linear fit to the stresses all the same gives, in GPa, C₁₁ = 147, C₁₂ = 69.9, C₁₃ = 47.3, C₂₂ = 158, C₂₃ = 48.2, C₃₃ = 111, C₄₄ = 39.0, C₅₅ = 42.9, C₆₆ = 10.5, C₁₅ = 0.4, C₂₅ = 4.9, C₃₅ = 2.2, C₄₆ = 3.1 (atoms relaxed under strains of about 1%, x along a and y in the plane of a and b). Hill's mean of those gives a bulk modulus of 81.0 GPa and a shear modulus of 30.3 GPa. These numbers may be far off, and don't count as results."]}, "run_times": {"this_property": ["r²SCAN relaxation in a fixed cell for the elastic constants, 8 runs (16 atoms, 81 k-points): from 30 s (7 steps) to 3.6 min (16 steps) on 16 vCPUs, summing to 13 min."]}}